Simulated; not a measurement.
{"formula": "Hf2TiPd9", "space_group": "P4/mmm", "property": "relaxed structure and formation energy", "method": {"name": "r²SCAN", "program": "dft", "known_error": "On alloys and other crystals with few anions or none in our tests, it missed measured formation enthalpies by 0.05 eV per atom and volumes by 1.5% on average. Its competing phases and elements may have used any of our builds. Put on one zero, their energies agreed within 0.13 meV per atom in nine of ten, but about one magnetic run in fifty ended in another state."}, "notes": ["A learned potential took the relaxation's first steps, and DFT finished it. No distortion of lower symmetry was looked for, except any that an order of spins or orbitals brings, so the crystal may be unstable against one.", "The values with spin–orbit coupling rest on a further run, with no atom moved and the spins started along c. All the others leave it out.", "The hull is built from a list of measured and predicted phases of these elements, in the same method. Most of those were relaxed by a learned potential and then loosely by DFT, which in a few left the potential's cell as it was.", "In our tests the cohesive energies of 22 transition metals missed by 0.4 eV per atom on average, and a compound carries its elements' errors in proportion.", "The states at the Fermi level are averaged over about 0.1 eV.", "A label such as Pd1 counts that element's sites, in the structure's order.", "The formation energy is relative to hcp Hf, ω-Ti (lower in r²SCAN than its usual form) and fcc Pd (ferromagnetic in r²SCAN, unlike the real metal; the moments lower that metal by about 10 meV per Pd atom).", "Our list of phases has no other structure of this formula, so none was compared."], "caution": "Some of these results are doubtful; see the notes after them.", "values": {"formation_energy_eV_per_atom": -0.795, "energy_above_hull_meV_per_atom": 12, "cohesive_energy_eV_per_atom": 5.32, "band_gap_eV": 0.0, "states_at_fermi_level_per_eV_per_atom": 0.16, "unenhanced_sommerfeld_coefficient_mJ_per_K2_per_mol_of_atoms": 0.39, "density_g_per_cm3": 12.21, "volume_Å3_per_atom": 15.44, "magnetic_order": "ferromagnetic", "kind_of_order_is_decided_in_this_method": false, "net_moment_μB_per_formula_unit": 0.3, "formation_energy_with_spin_orbit_eV_per_atom": -0.794, "band_gap_with_spin_orbit_eV": 0.0, "states_at_fermi_level_with_spin_orbit_per_eV_per_atom": 0.17, "dimensions_of_bonding": 3, "is_polar": false, "nearest_neighbours_Å": {"Pd–Pd": 2.76, "Ti–Pd": 2.76, "Hf–Pd": 2.8}, "neighbours": {"Hf": "12 Pd (8 at 2.80 and 4 at 2.82 Å) [cuboctahedron]", "Ti": "12 Pd (8 at 2.76 and 4 at 2.80 Å) [cuboctahedron]", "Pd1": "8 Pd at 2.76 Å and 4 Ti at 2.80 Å [cuboctahedron]", "Pd2": "8 Pd (4 at 2.80 and 4 at 2.81 Å) and 4 Hf at 2.82 Å [cuboctahedron]", "Pd3": "4 Hf at 2.80 Å and 8 Pd at 2.81 Å [cuboctahedron]", "Pd4": "2 Ti at 2.76 Å, 8 Pd (2 at 2.76, 4 at 2.80 and 2 at 2.81 Å) and 2 Hf at 2.80 Å [cuboctahedron]"}, "shortest_distances_of_other_pairs_Å": {"Hf–Ti": 3.91, "Hf–Hf": 3.95, "Ti–Ti": 3.95}, "lowest_mixture_of_other_formulas": [{"formula": "HfPd3", "space_group": "P6_3/mmc", "share_of_atoms": 0.667, "formation_energy_eV_per_atom": -0.881, "structure_is_from": "the Materials Project"}, {"formula": "TiPd3", "space_group": "P6_3/mmc", "share_of_atoms": 0.333, "formation_energy_eV_per_atom": -0.658, "structure_is_from": "the Materials Project"}], "energy_above_that_mixture_meV_per_atom": 12}, "structure": {"cell": {"a": 3.954, "c": 11.85}, "sites": [["Hf", "2g", 0, 0, 0.3299], ["Ti", "1a", 0, 0, 0], ["Pd", "1c", 0.5, 0.5, 0], ["Pd", "2e", 0, 0.5, 0.5], ["Pd", "2h", 0.5, 0.5, 0.3317], ["Pd", "4i", 0, 0.5, 0.1627]], "relaxed_in": "r²SCAN", "before_relaxation": {"source": "a calculated one from the Alexandria database", "space_group": "P4/mmm", "cell": {"a": 3.986, "c": 11.941}, "sites": [["Hf", "2g", 0, 0, 0.3299], ["Ti", "1a", 0, 0, 0], ["Pd", "1c", 0.5, 0.5, 0], ["Pd", "2e", 0, 0.5, 0.5], ["Pd", "2h", 0.5, 0.5, 0.3316], ["Pd", "4i", 0, 0.5, 0.1627]]}}, "notes_on_the_results": {"notes": ["The magnetic order is undecided, since the lowest states are too close to rank with confidence. DFT often gives a metal weak moments that the real one lacks, so this one's may not be real."]}, "run_times": {"relaxation_and_ground_state": ["The learned potential PET-MAD, first guess at the structure, which DFT may not use (12 atoms): 8 s on 4 vCPUs (Intel Xeon).", "r²SCAN single point, 6 runs (12 atoms): from 8 s (243 k-points, light settings) to 21 s (196 k-points, spin-polarised, light settings) on 4 vCPUs, summing to 80 s.", "r²SCAN single point, 6 runs (spin-polarised): from 12 s (24 atoms, 98 k-points, light settings) to 47 s (24 atoms, 324 k-points) on 16 vCPUs (AMD EPYC), summing to 2.1 min.", "r²SCAN relaxation (12 atoms, 196 k-points, spin-polarised, 5 steps): 19 s on 16 vCPUs (AMD EPYC).", "r²SCAN single point, 2 runs (24 atoms, 128 k-points, spin-polarised, light settings): 71 to 72 s each on 16 vCPUs (AMD EPYC).", "r²SCAN single point with band energies (12 atoms, 648 k-points, bands at 126 k-points, spin-polarised): 34 s on 16 vCPUs (Intel Xeon).", "r²SCAN single point with density of states (12 atoms, 128 k-points, 1,024-point k-mesh for the density of states, spin-polarised): 17 s on 16 vCPUs (AMD EPYC).", "r²SCAN+SOC single point with density of states (12 atoms, 128 k-points, 1,024-point k-mesh for the density of states): 36 s on 16 vCPUs (AMD EPYC).", "Together these used 1.8 vCPU-hours."]}}